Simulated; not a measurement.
{"formula": "Cu2ZnSi", "space_group": "R3m", "property": "band gap", "method": {"name": "HSE06, without phonons or spin–orbit coupling", "program": "dft", "known_error": "In our tests HSE06 closed several narrow gaps, of up to 0.3 eV, and an optical one of 0.75 eV. A zero can also be false where the real crystal has a lower symmetry."}, "values": {"band_gap_eV": 0.0}, "structure": {"cell": {"a": 2.678, "c": 24.057}, "sites": [["Cu", "3a", 0, 0, 0], ["Cu", "3a", 0, 0, 0.1727], ["Zn", "3a", 0, 0, 0.4198], ["Si", "3a", 0, 0, 0.5862]], "relaxed_in": "r²SCAN", "starting_structure": "a calculated one from the Alexandria database"}, "ground_state": {"method": "r²SCAN", "program": "dft", "energy_above_hull_meV_per_atom": 118, "band_gap_eV": 0.0, "magnetic_order": "none"}, "run_times": {"this_property": ["HSE06 single point with band energies (4 atoms, 432 k-points, bands at 10 k-points): 20 s on 16 vCPUs (Intel Xeon)."]}}